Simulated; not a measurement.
{"step": "AlH3Cl* + RuCl3* → RuHCl3* + AlH2Cl*", "face": "RuAl(110)", "about": "Part of a network of reactions for the thermal atomic layer deposition of RuAl on itself. The slab was cut from the crystal at rev-vdW-DF2's lattice (a = 2.993 Å), and is 6.3 Å thick, with its lowest 50% of atoms held and Al and Ru outermost. In rev-vdW-DF2 its surface energy is 42% above that of the lowest face that was tried, (100), at chemical potentials midway between those of the film's equilibria with its two neighbouring solids. In rev-vdW-DF2's tests of this slab with Cl, CO and an adatom, a finer k-mesh than the energies' moved an energy of adsorption by up to 0.007 eV (0.4%), a wider cell (where the site was the same) by 0.01 eV (0.6%), and more held layers by 0.05 eV (2.7%), where the percentages are of those energies' mean size. The clean slab has no moment in rev-vdW-DF2, but r²SCAN+rVV10 has a magnetic state that is 1 meV an atom lower, which isn't used.", "method": "Plane-wave PAW DFT in our DFT code. rev-vdW-DF2 made the structures and vibrations, from starts that learned potentials proposed, and r²SCAN+rVV10, optB88-vdW and RPBE are single points on those structures. optB88-vdW is close kin to rev-vdW-DF2, so their agreement shows little, and RPBE has no dispersion, so it binds large fragments too weakly. A star marks what is adsorbed. Each fragment is alone in its cell on a clean face, where a film that grows is crowded and rough. Energies are electronic, with no zero-point energy unless they say so. The slab is Al32Ru32, with its lowest 32 atoms held, in a cell of 1.01 nm² by 22.5 Å, with a dipole correction. Its k-mesh is 2×2 shifted for structures and 3×3 for energies, which are extrapolated from a Gaussian smearing of 0.2 eV. Each energy had a search for lower electronic states. rev-vdW-DF2's also tested for a magnet, and the other methods have spin only where it found one. Wavenumbers are with the slab held still, so by the reduced mass the stretch of a bond to one of its atoms is too low, by up to about half where that atom is much the lighter. Reactants and products are each at their lowest found, and apart, from runs that aren't among those timed here. Atoms count as bonded within 1.22 times the sum of their covalent radii plus 0.1 Å, and hollows of different stacking aren't told apart.", "search": "The learned potential PET-MAD began 18 scans and 40 guesses with the bonds half made, and refined the lowest, which it also tried at 24 other places. Another learned potential climbed from 32 copies of the lowest tops. DFT tried 1 of the lowest paths, and a lower one may exist. Moves between sites and conformers are taken to be faster than the step. One calculator jumped between all these structures, which is the likely cause of any warning on its trajectory's energy.", "known_errors": ["Against 15 barriers of small molecules on Ru, Rh, Ir and NiAl, derived from measurements (three are those of functionals that match molecular beams, one of them RPBE), the mean absolute error was 0.41 eV (46% of the mean size) in rev-vdW-DF2, 0.50 (55%) in r²SCAN+rVV10, 0.35 (39%) in optB88-vdW and 0.16 (18%) in RPBE. On average rev-vdW-DF2 put the 7 from the gas 0.56 eV (77%) too low, the 5 splittings on the surface 0.29 eV (31%) too low and the 3 recombinations 0.28 eV (22%) too high. In rev-vdW-DF2, 29 differences between them of over 0.2 eV (0.87 on average) were 58% off, and 86% had the right sign. So rev-vdW-DF2 missed our pass mark (0.2 eV and 25%, with differences under 50% off and 85% right in sign). RPBE met it. Trends between faces are barely tested. No measured case had a halogen, a precursor or a large ligand, or was on Mo or a silicide.", "In all 26 whole reactions that were checked against tabulated enthalpies (of metal halides, carbonyls and RuO₄), all four methods put the way from the gaseous precursor to the film too far uphill, by a mean 1.6 to 1.9 eV a molecule (47% to 57% of the mean size). Their spread doesn't show this error, and how it's shared among the steps is unknown.", "A random 162 steps were searched again on PET-MAD alone, about three times as hard and from another seed. In rev-vdW-DF2 its top was over 0.1 eV lower (about 14% of a typical barrier) in 24, and that much higher in 11. Only 10 of the lower ones were converged saddles that lead to the products, and those were at most 0.5 eV lower.", "As a test of the program alone, VASP made r²SCAN+rVV10 single points on the same structures for 1099 steps of smaller fragments without spin. Its barriers differed from our DFT code's by a mean 0.004 eV (0.6% of their mean size), and by at most 0.03."], "outcome": "On the lowest proposed path DFT couldn't converge this step's saddle, so the barrier is only an estimate, which may be too high or too low. The top is no stationary point: DFT relaxed it with its reacting coordinates held where PET-MAD's path was highest, and with springs on any other bond within the adsorbate that was about to part. ", "reaction_energy_eV": {"rev-vdW-DF2": -1.23, "r²SCAN+rVV10": -1.17, "optB88-vdW": -1.27, "RPBE": -1.34, "range": "0.17 eV, 14% of their mean size (0.10 eV without RPBE)", "signs": "agree"}, "in_rev-vdW-DF2": {"apart": {"AlH3Cl*": "Al to 1 Al and 2 Ru; H to 1 Ru (×2); H to 1 Al and 2 Ru", "RuCl3*": "Ru to 2 Al and 2 Ru; Cl to 1 Ru; Cl to 2 Ru (×2)", "AlH2Cl*": "Al to 2 Al and 2 Ru; H to 1 Ru (×2)", "RuHCl3*": "Ru to 1 Al and 2 Ru; Cl to 1 Ru (×3); H to 1 Ru"}, "at_the_top": {"bonds_to_the_slab_Å": {"Al1–Ru(s)": [2.51, 2.54], "Al1–Al(s)": [2.58], "H3–Ru(s)": [1.67], "H4–Ru(s)": [1.67], "H5–Al(s)": [1.79], "Ru6–Ru(s)": [2.3, 2.93], "Ru6–Al(s)": [2.48], "Cl7–Ru(s)": [2.37], "Cl8–Al(s)": [2.51], "Cl8–Ru(s)": [2.55, 2.74], "Cl9–Al(s)": [2.5], "Cl9–Ru(s)": [2.7]}, "own_bonds_Å": {"Al1–Cl2": 2.11, "Al1–H3": 1.89, "Al1–H4": 1.89, "Al1–H5": 1.8, "Ru6–Cl7": 2.34, "Ru6–Cl8": 2.7, "Ru6–Cl9": 2.46}, "bader_charge_e": -1.65, "bader_charges_e": {"Al1": 2.18, "Cl2": -0.8, "H3": -0.38, "H4": -0.38, "H5": -0.79, "Ru6": 0.11, "Cl7": -0.43, "Cl8": -0.56, "Cl9": -0.6}, "work_function_eV": {"clean": 4.91, "with_it": 5.53}, "d_band_centre_of_the_bonded_atoms_when_clean_eV": -0.83, "largest_move_of_a_slab_atom_Å": 0.23, "wavenumbers_cm-1": "45i 42 49 58 80 84 111 125 143 174 181 184 205 209 213 228 256 277 288 543 617 839 852 1060 1201 1734 1746", "structure_Å": "Al1 0.00 0.00 2.00; Cl2 -0.38 0.25 4.06; H3 0.73 1.71 1.67; H4 -1.17 -1.43 1.60; H5 1.38 -1.14 1.86; Ru6 3.29 -3.18 1.80; Cl7 4.12 -1.09 2.47; Cl8 5.75 -4.25 2.05; Cl9 2.16 -5.32 2.24; Al(s) 1.44 -0.96 0.08; Ru(s) -1.27 -0.89 0.02; Ru(s) 0.56 1.49 0.02; Al(s) 4.87 -3.34 -0.11; Ru(s) 4.04 -0.90 0.10; Ru(s) 2.13 -3.43 -0.17; Ru(s) 7.41 -3.49 0.02; Ru(s) 5.85 -5.78 0.01; Al(s) 3.27 -5.92 0.09; Ru(s) 0.65 -5.64 0.03"}}, "run_times": ["a search for a fragment's poses with the learned potential PET-MAD (69 atoms): 161 s on 16 vCPUs (AMD EPYC).", "a search for a step's saddles with the learned potential PET-MAD (73 atoms): 1,642 s on 16 vCPUs (Intel Xeon).", "rev-vdW-DF2 search for a saddle and its ends in our DFT code, with the learned potential PET-MAD choosing the steps, 2 runs (73 atoms): 1,095 to 1,604 s each on 16 vCPUs (Intel Xeon).", "rev-vdW-DF2 relaxation of a slab in our DFT code (64 atoms): 22 s on 16 vCPUs (AMD EPYC).", "rev-vdW-DF2 single point on a slab in our DFT code, with a search for lower electronic states, 3 runs (64 to 73 atoms): 40 to 566 s each on 16 vCPUs (Intel Xeon).", "r²SCAN+rVV10 single point on a slab in our DFT code, with a search for lower electronic states, 2 runs (64 to 73 atoms): 60 to 95 s each on 16 vCPUs (AMD EPYC).", "optB88-vdW single point on a slab in our DFT code, with a search for lower electronic states, 2 runs (64 to 73 atoms): 46 to 61 s each on 16 vCPUs (Intel Xeon).", "RPBE single point on a slab in our DFT code, with a search for lower electronic states, 2 runs (64 to 73 atoms): 22 to 30 s each on 16 vCPUs (AMD EPYC, Intel Xeon).", "searches for saddles and their ends with a learned potential, and not DFT (73 atoms): 26 s on one shared H100.", "rev-vdW-DF2 force constants of an adsorbate by finite differences in our DFT code, 2 runs (73 atoms): 282 to 293 s each on 16 vCPUs (AMD EPYC, Intel Xeon)."]}